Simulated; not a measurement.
{"formula": "LaPdIn", "space_group": "P-62m", "property": "relaxed structure and formation energy", "method": {"name": "r²SCAN", "program": "dft", "known_error": "On alloys and other crystals with few anions or none in our tests, it missed measured formation enthalpies by 0.05 eV per atom and volumes by 1.5% on average."}, "notes": ["A learned potential took the relaxation's first steps, and DFT finished it. No distortion of lower symmetry was looked for, except any that an order of spins or orbitals brings, so the crystal may be unstable against one.", "The hull is built from a list of measured and predicted phases of these elements, in the same method. Most of those were relaxed by a learned potential and then loosely by DFT, which in a few left the potential's cell as it was.", "In our tests the cohesive energies of 22 transition metals missed by 0.4 eV per atom on average, and a compound carries its elements' errors in proportion.", "The states at the Fermi level are averaged over about 0.1 eV.", "A label such as Pd1 counts that element's sites, in the structure's order."], "structure": {"cell": {"a": 7.791, "c": 4.146}, "sites": [["La", "3f", 0.4146, 0, 0], ["Pd", "1a", 0, 0, 0], ["Pd", "2d", "1/3", "2/3", 0.5], ["In", "3g", 0.7551, 0, 0.5]], "relaxed_in": "r²SCAN", "before_relaxation": {"source": "a calculated one from the Open Quantum Materials Database", "space_group": "P-62m", "cell": {"a": 7.78, "c": 4.162}, "sites": [["La", "3f", 0.4149, 0, 0], ["Pd", "1a", 0, 0, 0], ["Pd", "2d", "1/3", "2/3", 0.5], ["In", "3g", 0.7541, 0, 0.5]]}}, "values": {"formation_energy_eV_per_atom": -0.887, "energy_above_hull_meV_per_atom": 0, "cohesive_energy_eV_per_atom": 4.36, "band_gap_eV": 0.0, "states_at_fermi_level_per_eV_per_atom": 0.91, "unenhanced_sommerfeld_coefficient_mJ_per_K2_per_mol_of_atoms": 2.15, "density_g_per_cm3": 8.23, "volume_Å3_per_atom": 24.21, "magnetic_order": "none", "dimensions_of_bonding": 3, "is_polar": false, "nearest_neighbours_Å": {"Pd–In": 2.82, "La–Pd": 3.13}, "neighbours": {"La": "5 Pd (4 at 3.13 and 1 at 3.23 Å) and 6 In (2 at 3.37 and 4 at 3.49 Å)", "Pd1": "6 In at 2.82 Å and 3 La at 3.23 Å", "Pd2": "3 In at 3.00 Å and 6 La at 3.13 Å", "In": "4 Pd (2 at 2.82 and 2 at 3.00 Å), 2 In at 3.30 Å and 6 La (2 at 3.37 and 4 at 3.49 Å)"}, "lowest_mixture_of_other_formulas": [{"formula": "La2Pd2In", "space_group": "P4/mbm", "share_of_atoms": 0.569, "formation_energy_eV_per_atom": -0.896, "structure_is_from": "the Materials Project"}, {"formula": "La5Pd6In11", "space_group": "Cmmm", "share_of_atoms": 0.358, "formation_energy_eV_per_atom": -0.775, "structure_is_by_analogy": true}, {"formula": "La3PdIn5", "space_group": "P-62m", "share_of_atoms": 0.073, "formation_energy_eV_per_atom": -0.748, "structure_is_by_analogy": true}], "energy_above_that_mixture_meV_per_atom": -45}, "notes_on_the_results": {"notes": ["The formation energy is relative to double hcp La, fcc Pd (ferromagnetic in r²SCAN, unlike the real metal; the moments lower it by about 10 meV per atom) and tetragonal In.", "Another structure of this formula, one from the Materials Project in space group P-62m too but with its atoms arranged differently, lies 318 meV per atom above the crystal.", "The relaxed crystal is itself among the listed phases, one from OQMD.", "No lower state came from starting with parallel or opposed spins."]}, "run_times": {"relaxation_and_ground_state": ["r²SCAN single point, 10 runs (9 atoms): from 10 s (250 k-points, light settings) to 1.7 min (225 k-points, spin-polarised, light settings) on 4 vCPUs (AMD EPYC), summing to 5.9 min.", "r²SCAN single point, 4 runs (18 atoms, spin-polarised, light settings): from 23 s (5×5×5 k-mesh) to 55 s (162 k-points) on 16 vCPUs (AMD EPYC), summing to 2.6 min.", "r²SCAN relaxation (9 atoms, 225 k-points, 8 steps): 62 s on 4 vCPUs (AMD EPYC).", "r²SCAN relaxation (9 atoms, 588 k-points, 5 steps): 33 s on 16 vCPUs (AMD EPYC).", "r²SCAN single point with band energies (9 atoms, 250 k-points, bands at 120 k-points): 13 s on 16 vCPUs (AMD EPYC).", "Together these used 82 vCPU-minutes."]}}